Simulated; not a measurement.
{"formula": "Ca3Y4Se8", "space_group": "C2/m", "property": "Bader charges", "method": {"name": "r²SCAN+rVV10, with Bader's analysis of the density", "program": "our DFT code", "known_error": "In our tests on over 100 crystals, our DFT code's and VASP's mean charges of an element differed by 0.01 e in the median, and by about 0.3 e at most, in perchlorates, where our DFT code's match a calculation with all the electrons."}, "notes": ["Sites are numbered by element in the order of the structure's list, and are given only where an element's atoms differ by 0.05 e or more.", "A Bader charge is not an oxidation state: in a salt it's usually smaller, and in an alloy it also counts how the atoms share the space.", "Our own script averages the atoms' charges, and gives any maximum of the density on a bond between two like atoms of a non-metal or metalloid to those atoms.", "Electrons between the atoms, as in an electride, count as an atom's unless the density has a maximum there."], "structure": {"cell": {"a": 11.541, "b": 11.572, "c": 8.157, "beta": 134.68}, "sites": [["Ca", "2a", 0, 0, 0], ["Ca", "4e", 0.25, 0.25, 0], ["Y", "2b", 0, 0.5, 0], ["Y", "2d", 0, 0.5, 0.5], ["Y", "4f", 0.25, 0.25, 0.5], ["Se", "4g", 0, 0.2513, 0], ["Se", "4h", 0, 0.2511, 0.5], ["Se", "4i", 0.2511, 0, 0.5036], ["Se", "4i", 0.2566, 0, 0.0072]], "relaxed_in": "r²SCAN+rVV10", "starting_structure": "a calculated one from the Alexandria database"}, "values": {"mean_charges_e": {"Ca": 1.45, "Y": 1.85, "Se": -1.47}, "charges_of_unlike_sites_e": {"Y1": 1.86, "Y2": 1.89, "Y3": 1.83, "Se1": -1.54, "Se2": -1.44, "Se3": -1.46, "Se4": -1.43}, "mean_basin_volumes_Å3": {"Ca": 13.4, "Y": 15.8, "Se": 35.5}}, "ground_state": {"method": "r²SCAN+rVV10", "program": "our DFT code", "energy_above_hull_meV_per_atom": 21, "magnetic_order": "none"}, "run_times": {"this_property": ["Our DFT code, r²SCAN+rVV10 single point with Bader charges (15 atoms, 6×6×6 k-mesh): 34 s on 16 vCPUs (Intel Xeon)."]}}